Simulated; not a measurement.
{"formula": "W10O29", "space_group": "P2/m", "property": "relaxed structure and ground state", "method": {"name": "revPBE+D3", "program": "dft", "in_general": "The crystal is relaxed with density functional theory in a plane-wave PAW code, using revPBE+D3, with spin. That is revPBE, a GGA functional, with the D3(BJ) correction for dispersion forces. DFT starts from a learned potential's guess (PET-MAD or PET-OMat) where that lies near the starting structure, and from the starting structure too where the guess goes far. A few collinear magnetic orders are tried wherever a moment survives, and the relaxation keeps the starting symmetry unless such an order lowers it. All this is at 0 K, for perfectly ordered crystals, without zero-point energy, spin–orbit coupling or a Hubbard U."}, "caution": "Some of these results are doubtful; see the notes after them.", "structure": {"cell": {"a": 12.137, "b": 3.802, "c": 24.172, "beta": 93.41}, "sites": [["W", "2m", 0.0217, 0, 0.8257], ["W", "2m", 0.1017, 0, 0.326], ["W", "2m", 0.1443, 0, 0.9733], ["W", "2m", 0.1857, 0, 0.6199], ["W", "2m", 0.2317, 0, 0.4824], ["W", "2m", 0.2676, 0, 0.1205], ["W", "2m", 0.3155, 0, 0.7764], ["W", "2m", 0.3894, 0, 0.2714], ["W", "2m", 0.4382, 0, 0.9267], ["W", "2m", 0.4817, 0, 0.5724], ["O", "1a", 0, 0, 0], ["O", "1d", 0.5, 0, 0], ["O", "2m", 0.0417, 0, 0.6396], ["O", "2m", 0.0431, 0, 0.257], ["O", "2m", 0.0852, 0, 0.8963], ["O", "2m", 0.1283, 0, 0.5329], ["O", "2m", 0.1215, 0, 0.1518], ["O", "2m", 0.1683, 0, 0.7933], ["O", "2m", 0.1637, 0, 0.4163], ["O", "2m", 0.2069, 0, 0.0493], ["O", "2m", 0.2552, 0, 0.6864], ["O", "2m", 0.2496, 0, 0.3093], ["O", "2m", 0.2929, 0, 0.949], ["O", "2m", 0.3274, 0, 0.5778], ["O", "2m", 0.3278, 0, 0.2031], ["O", "2m", 0.3742, 0, 0.8463], ["O", "2m", 0.3977, 0, 0.4754], ["O", "2m", 0.4141, 0, 0.1012], ["O", "2m", 0.4632, 0, 0.7454], ["O", "2m", 0.4598, 0, 0.3602], ["O", "2n", 0.0229, 0.5, 0.8201], ["O", "2n", 0.1041, 0.5, 0.3353], ["O", "2n", 0.145, 0.5, 0.9728], ["O", "2n", 0.1858, 0.5, 0.6114], ["O", "2n", 0.252, 0.5, 0.4863], ["O", "2n", 0.2666, 0.5, 0.1254], ["O", "2n", 0.3144, 0.5, 0.768], ["O", "2n", 0.3921, 0.5, 0.2807], ["O", "2n", 0.4395, 0.5, 0.9238], ["O", "2n", 0.4765, 0.5, 0.5646]], "relaxed_in": "revPBE+D3", "starting_structure": "a measured one from the Crystallography Open Database", "before_relaxation": {"space_group": "P2/m", "cell": {"a": 12.1, "b": 3.78, "c": 23.4, "beta": 95}, "sites": [["W", "2m", 0.019, 0, 0.822], ["W", "2m", 0.11, 0, 0.331], ["W", "2m", 0.147, 0, 0.974], ["W", "2m", 0.178, 0, 0.618], ["W", "2m", 0.24, 0, 0.483], ["W", "2m", 0.273, 0, 0.128], ["W", "2m", 0.308, 0, 0.771], ["W", "2m", 0.403, 0, 0.28], ["W", "2m", 0.437, 0, 0.923], ["W", "2m", 0.47, 0, 0.568], ["O", "1a", 0, 0, 0], ["O", "1d", 0.5, 0, 0], ["O", "2m", 0.034, 0, 0.643], ["O", "2m", 0.046, 0, 0.255], ["O", "2m", 0.083, 0, 0.898], ["O", "2m", 0.105, 0, 0.525], ["O", "2m", 0.127, 0, 0.153], ["O", "2m", 0.163, 0, 0.796], ["O", "2m", 0.175, 0, 0.407], ["O", "2m", 0.21, 0, 0.051], ["O", "2m", 0.243, 0, 0.694], ["O", "2m", 0.257, 0, 0.306], ["O", "2m", 0.292, 0, 0.948], ["O", "2m", 0.313, 0, 0.578], ["O", "2m", 0.338, 0, 0.204], ["O", "2m", 0.372, 0, 0.847], ["O", "2m", 0.4, 0, 0.474], ["O", "2m", 0.418, 0, 0.103], ["O", "2m", 0.452, 0, 0.745], ["O", "2m", 0.467, 0, 0.356], ["O", "2n", 0.019, 0.5, 0.822], ["O", "2n", 0.11, 0.5, 0.331], ["O", "2n", 0.147, 0.5, 0.974], ["O", "2n", 0.178, 0.5, 0.618], ["O", "2n", 0.24, 0.5, 0.483], ["O", "2n", 0.273, 0.5, 0.128], ["O", "2n", 0.308, 0.5, 0.771], ["O", "2n", 0.403, 0.5, 0.28], ["O", "2n", 0.437, 0.5, 0.923], ["O", "2n", 0.47, 0.5, 0.568]]}}, "values": {"volume_Å3_per_atom": 14.28, "density_g_per_cm3": 6.87, "formation_energy_eV_per_atom": -2.008, "band_gap_eV": 0.0, "magnetic_order": "none"}, "measured": ["Measured at an unlisted temperature: a = 12.100 Å, b = 3.780 Å, c = 23.400 Å and β = 95.00° (Arkiv foer Kemi 1, 513, 1949; COD 1538317). The relaxed volume is 4.4% larger. In the measured cell, the relaxed fractional coordinates put the farthest atom 0.32 Å from its measured place. One W atom's nearest neighbours in the measured crystal include O at 1.88 Å, and in the relaxed one those two lie 2.26 Å apart."], "notes_on_the_results": {"notes": ["Relaxed W₁₀O₂₉: space group P2/m, 78 atoms in the primitive cell, 14.28 Å³ per atom, 6.87 g/cm³", "Neighbours: W1, W3, W4, W6 and W9 have 6 O at 1.77 to 2.18 Å [WO₆ octahedron, uneven bonds, angles 76 to 100°]. W2, W7 and W8 have 6 O (5 at 1.77 to 1.98 and 1 at 2.25 to 2.26 Å) [WO₆ octahedron, uneven bonds, angles 81 to 99°]. W5 and W10 have 6 O (5 at 1.74 to 2.03 and 1 at 2.50 to 2.52 Å). O1, O2, O3, O5, O7, O8, O10, O12, O13, O18, O19, O21, O22, O23, O24, O25, O26, O27, O28, O29 and O30 have 2 W at 1.83 to 1.99 Å (165 to 180° apart). O4, O9, O11, O15, O16 and O20 have 2 W (1 at 1.74 to 1.79 and 1 at 2.05 to 2.26 Å) (170 to 179° apart). O6 has 2 W at 1.80 and 2.18 Å (117° apart). O14 and O17 have 3 W (2 at 1.88 to 2.05 and 1 at 2.50 to 2.52 Å, the nearest two 148 to 154° apart). The shortest W–W distance is 3.40 Å.", "DFT ends in this structure from the starting structure. From a learned potential's guess it ends with 14 of the 78 atoms over 0.15 Å from their places here, by up to 0.24 Å for W, in a cell that is strained by up to 4%. That is 82 meV lower for all 78 atoms together, though on another k-mesh.", "Formation energy: −2.008 eV per atom, from bcc W (space group Im-3m) and O₂ molecules.", "D3's coefficients for W aren't steady in this crystal. As its lengths go from 85% to 102%, their change moves D3's energy by 61 meV per atom, by the program s-dftd3. In our tests of HSE06+D3, crystals in which it moved by over 8 meV per atom typically came out 2% larger in volume than in r²SCAN+rVV10, and others 3% smaller. So this cell and its energy may be false.", "Magnetism: no moments. No lower state came from starting with parallel or opposed spins.", "Band gap (revPBE+D3): none, so it is a metal. Its Fermi level lies about 0.6 eV above a gap of about 0.9 eV, with 4 electrons between them for every 78 atoms. The density of states at the Fermi level, averaged over about 0.1 eV, is 0.09 per eV per atom."], "on_the_method": {"caveats": ["D3's coefficients for W aren't steady in this crystal. As its lengths go from 85% to 102%, their change moves D3's energy by 61 meV per atom, by the program s-dftd3. In our tests of HSE06+D3, crystals in which it moved by over 8 meV per atom typically came out 2% larger in volume than in r²SCAN+rVV10, and others 3% smaller. So this cell and its energy may be false.", "D3's coefficients change steeply with this crystal's size, which may have given it a false cell, energy, modulus or magnetic order."]}}, "run_times": {"this_calculation": ["The learned potential PET-MAD, first guess at the structure, which DFT may not use (78 atoms): 38 s on 4 vCPUs (AMD EPYC).", "revPBE+D3 single point, 44 runs: from 12 s (78 atoms, 16 k-points, light settings) to 2.5 min (156 atoms, 8 k-points, spin-polarised, light settings) on 16 vCPUs, summing to 33 min.", "revPBE+D3 relaxation, 3 runs (78 atoms): from 53 s (21 k-points, 14 steps) to 3.9 min (42 k-points, 19 steps) on 16 vCPUs (AMD EPYC), summing to 5.9 min.", "revPBE+D3 single point with band energies (78 atoms, 40 k-points, bands at 98 k-points): 2.6 min on 16 vCPUs (Intel Xeon).", "s-dftd3, D3 dispersion energies at several volumes (78 atoms): 1 s on 4 vCPUs (AMD EPYC).", "Together these used 11 vCPU-hours."]}}